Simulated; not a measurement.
{"formula": "LiTbSe2", "space_group": "R-3m", "property": "point defect", "of": {"defect": "F on Se's site"}, "method": {"name": "HSE06 supercell at one k-point, with the atoms held where r²SCAN left them after a search in PBEsol, and corrected for its size", "program": "VASP 6.6.1, with our DFT code for the band gap and the permittivities, and pydefect 0.10.1 for the correction"}, "notes": ["Charges from +1 to −1 were calculated, in a supercell of 48 atoms whose images lie 10.7 Å apart. There, at one mean-value k-point, away from Γ, VASP relaxed eight defect structures with PBEsol, and then, with r²SCAN, the best at each charge that the defect held. A relaxation stops, often at its first step in the second functional, once it is predicted to gain under 4 meV more in the first or 8 meV in the second, and that gain is counted. One that runs out of steps may have up to 50 meV left. The size correction (after Kumagai and Oba) uses a static permittivity of 17 to 21 by axis.", "Only the nearest neighbours are listed, so longer bonds may be left out.", "A shallow level's depth isn't the hybrid's own, since the model takes its mass and permittivity from the study in r²SCAN.", "The remaining notes are on the crystal's structure and ground state.", "Tb is calculated as trivalent, with its 4f electrons held in the core, so their moment and levels are left out. Its PAW file is pslibrary's, regenerated with an added f projector that was set by agreement with VASP.", "The gap in r²SCAN is typically 20 to 30% too narrow, by our tests."], "caution": "Some of these results are doubtful; see the notes after them.", "structure": {"cell": {"a": 4.074, "c": 19.484}, "sites": [["Li", "3a", 0, 0, 0], ["Tb", "3b", 0, 0, 0.5], ["Se", "6c", 0, 0, 0.2507]], "relaxed_in": "r²SCAN", "starting_structure": "a calculated one from the Materials Project"}, "values": {"host_band_gap_eV": 2.31, "stable_charges": [1, 0], "further_charges_may_be_stable": true, "transition_levels": [{"charges": "+1/0", "above_valence_band_eV": 2.29, "below_conduction_band_eV": 0.01, "kind": "shallow donor"}]}, "ground_state": {"method": "r²SCAN", "program": "our DFT code", "energy_above_hull_meV_per_atom": 0, "magnetic_order_without_4f_moments": "none"}, "notes_on_the_results": {"notes": ["VASP then ran HSE06 on two of the defect's structures and on the perfect cell, with the atoms held. Those are the states that were stable in r²SCAN or might become so, and the hybrid hasn't tested any other charge. The valence-band top is the perfect cell's highest level, moved by r²SCAN's step from its k-point to the true top, and the gap of 2.3 eV is HSE06's by our DFT code. The 4f electrons of Tb are held in the core, so any band edge, level or trapping that they would bring is left out.", "As the Fermi level rises through the gap, the defect's charge goes from +1 to 0. (+1/0) is shallow: no deeper state of its electron was found, and a hydrogen-like model with a calculated band mass of 0.43 free-electron masses binds it by roughly 0.015 eV. No negative state was found to be stable in the gap.", "Counting from the valence-band top, the study from r²SCAN's energies, in the same gap, has (+1/0) shallow, about 0.015 eV from the conduction-band bottom by a hydrogen-like model.", "At a charge of +1, it has 3 Tb at 2.41 Å, where Se had 3 Li at 2.85 Å and 3 Tb at 2.87 Å (of which 3 Li are now 3.82 to 3.85 Å away), and lies 1.0 Å off the site.", "In HSE06 some of the charge is in a band at a charge of 0, so that state is left out.", "At a charge of −1 the extra electrons spread widely from each of the search's usual starting structures that settled in PBEsol, whose conduction band lies too low. So three distorted starting structures were relaxed again at a k-point where that band lies 0.28 eV higher. None gave a settled structure with those electrons localised in the gap. A DX centre isn't ruled out.", "These further numbers aren't settled. A state at a charge of 0 isn't counted, since some of the charge is in a band. If it is counted, then by HSE06's own states, at +1 and 0, (+1/0) lies 0.19 eV inside the conduction band. The energy of so spread an electron depends on the cell. At its one k-point, the perfect crystal's lowest empty level lies 0.38 eV above the conduction-band bottom, and the electron gains up to 0.12 eV by exchange with itself.", "The remaining notes are on the crystal's structure and ground state.", "Learned potentials relaxed some other structures of this formula and put them higher, and DFT didn't calculate them, so one may still be lower."], "on_the_method": {"known_error": "Twenty donors' levels were 0.13 eV from measured ones on average, but the eight deeper than 0.1 eV were 0.3 off and the worst 1.2."}}, "run_times": {"this_property": ["Our DFT code, r²SCAN single point (4 atoms, 108 k-points): 7 s on 4 vCPUs (AMD EPYC).", "Our DFT code, HSE06 single point with band energies (4 atoms, 108 k-points, bands at 1 k-point): 25 s on 16 vCPUs (AMD EPYC).", "Our DFT code, r²SCAN single point with band energies (4 atoms, 196 k-points, bands at 4 k-points): 8 s on 4 vCPUs (AMD EPYC).", "Our DFT code, r²SCAN DFPT Γ-point phonons, permittivity and Born charges with their ground state (4 atoms, 108 k-points, 864-point k-mesh for the field's response in a reduced basis, 1,176-point k-mesh for the sum of the electric susceptibility): 3.1 min on 4 vCPUs (Intel Xeon 6975P-C).", "Our DFT code, r²SCAN DFPT Γ-point phonons with their ground state (4 atoms, 392 k-points): 1.7 min on 4 vCPUs (Intel Xeon 6975P-C).", "pydefect, finite-size charge corrections, 8 runs: 2 to 4 s each on 4 vCPUs, summing to 22 s.", "Its runs, timed or not, include those on the perfect crystal, and the semilocal search for the defect's structures."]}}